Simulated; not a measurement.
{"formula": "YCuSe2", "space_group": "P2/m", "property": "point defect", "of": {"defect": "F on Se's site", "site": ["Se", "2n", 0.2557, 0.5, 0.1711]}, "method": {"name": "r²SCAN supercell at one k-point, searched from several starting structures in PBEsol, corrected for its size, and set against HSE06's band edges", "program": "VASP 6.6.1, with our DFT code for the band edges and the permittivity, and pydefect 0.10.1 for the correction"}, "notes": ["Charges from +1 to −1 were calculated, in a supercell of 48 atoms whose images lie 9.5 Å apart. There, at one mean-value k-point, away from Γ, VASP relaxed twelve defect structures with PBEsol, and then, with r²SCAN, the best at each charge that the defect held. A relaxation stops, often at its first step in the second functional, once it is predicted to gain under 4 meV more in the first or 8 meV in the second, and that gain is counted. One that runs out of steps may have up to 50 meV left. The size correction (after Kumagai and Oba) uses a static permittivity of 11.6 to 17.1 by axis. Of two sites it is on the one that is lowest at a charge of +1, by 0.04 eV in PBEsol. Its other charges were started only there, and on another site its levels may differ.", "F₂ is taken as no richer than at 1000 K and 1 bar, and all else is at 0 K.", "Only the nearest neighbours are listed, so longer bonds may be left out.", "The remaining notes are on the crystal's structure and ground state.", "r²SCAN puts Cu's and Ag's filled d levels too high, so such a compound's gap is typically 0.6 to 1.1 eV too narrow, and can close."], "caution": "Some of these results are doubtful; see the notes after them.", "structure": {"cell": {"a": 6.448, "b": 4.07, "c": 7.048, "beta": 91.22}, "sites": [["Y", "1a", 0, 0, 0], ["Y", "1f", 0, 0.5, 0.5], ["Cu", "2m", 0.3663, 0, 0.3397], ["Se", "2m", 0.2532, 0, 0.6718], ["Se", "2n", 0.2557, 0.5, 0.1711]], "relaxed_in": "r²SCAN", "starting_structure": "a calculated one from the Alexandria database"}, "values": {"host_band_gap_eV": 1.61, "stable_charges": [1, 0], "transition_levels": [{"charges": "+1/0", "above_valence_band_eV": 1.58, "below_conduction_band_eV": 0.02, "kind": "shallow donor"}], "formation_energy_with_fermi_level_at_valence_band_top_eV": {"+1": 0.77, "0": 2.35, "-1": 4.26}, "formation_energy_with_fermi_level_in_mid_gap_eV": 1.58, "growth_for_these_energies": {"favours_the_defect": "most", "chemical_potentials_from_elements_at_0_K_eV": {"F": -4.39, "Se": -0.48}, "in_equilibrium_with": ["the phases into which the crystal would decompose, in its place", "elemental Cu", "solid Cu₃Se₂ from the Materials Project", "solid Y₂Se₃ from the Materials Project", "solid YF₃ from the Materials Project"]}}, "ground_state": {"method": "r²SCAN", "program": "our DFT code", "energy_above_hull_meV_per_atom": 7, "magnetic_order": "none"}, "notes_on_the_results": {"notes": ["Aligned by the mean electrostatic potential, HSE06's valence-band top lies 0.48 eV below r²SCAN's, and its conduction-band bottom 0.07 eV above r²SCAN's, whose gap is 1.05 eV with the supercell's settings. Unless it is said below, a deep level stays put while those edges move, so its depth changes by that edge's shift.", "The level (+1/0) is shallow: no deeper state of its electron was found by a search that began in PBEsol, and a hydrogen-like model with a calculated band mass of 0.39 free-electron masses binds it by roughly 0.024 eV. No negative state was found to be stable in the gap (though the crossing (+1/−1) lies only 0.13 eV inside the conduction band).", "At a charge of +1, it has 3 Y at 2.38 to 2.41 Å, where Se had 2 Cu at 2.45 Å and 3 Y at 2.87 Å (of which 2 Cu are now 3.76 to 3.82 Å away), and lies 1.0 Å off the site, and 2 Cu atoms have moved 0.9 Å away from the defect's site.", "At a charge of −1 it or the atoms near it can rearrange, but the best such structure that was found misses being stable by 0.29 eV where it comes nearest: it has 3 Y at 2.22 to 2.40 Å, where Se had 2 Cu at 2.45 Å and 3 Y at 2.87 Å (of which 2 Cu are now 3.14 to 3.74 Å away), and lies 1.0 Å off the site, and one Cu atom has moved 1.0 Å away from the defect's site.", "These energies put the crystal 7 meV per atom above its competing phases of other formulas, which is within the functional's error, so it is taken as level with them, which narrows the chemical potentials' range or fixes them.", "Another form of this crystal is 4 meV per atom lower, so this one may be unstable to a distortion that this supercell can't hold."], "on_the_method": {"known_error": "Twenty donors' levels were 0.15 eV from measured ones on average, but the seven deeper than 0.1 eV were 0.4 off and the worst 1.4; formation energies were 0.5 eV off for Schottky and Frenkel pairs, nearly all in halides, and a like calculation of neutral oxygen vacancies was 0.8 eV off."}}, "run_times": {"this_property": ["Our DFT code, r²SCAN single point (8 atoms, 48 k-points): 9 s on 4 vCPUs (Intel Xeon).", "Our DFT code, HSE06 single point with band energies (8 atoms, 105 k-points, bands at 3 k-points): 3.4 min on 16 vCPUs (Intel Xeon).", "Our DFT code, r²SCAN single point with band energies (8 atoms, 96 k-points, bands at 4 k-points): 24 s on 4 vCPUs (Intel Xeon).", "Our DFT code, r²SCAN DFPT Γ-point phonons, permittivity and Born charges with their ground state (8 atoms, 128 k-points, 432-point k-mesh for the density and further k-points of its own for the field's response): 4.1 min on 16 vCPUs (Intel Xeon).", "pydefect, finite-size charge corrections, 11 runs: 2 to 3 s each on 4 vCPUs (AMD EPYC), summing to 29 s.", "Its runs, timed or not, include those on the perfect crystal, and any on an element, but not those behind its hull of competing phases."]}}